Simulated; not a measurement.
{"formula": "Sr3CeTh2As6", "space_group": "C2/m", "property": "relaxed structure and formation energy", "method": {"name": "r²SCAN+rVV10", "program": "our DFT code", "known_error": "On compounds with a large volume per atom in our tests, it missed measured formation enthalpies by 0.06 eV per atom and volumes by 1.7% on average. Its competing phases and elements may have used any of our builds. Put on one zero, their energies agreed within 0.13 meV per atom in nine of ten, but about one magnetic run in fifty ended in another state."}, "notes": ["A learned potential took the relaxation's first steps, and DFT finished it. No distortion of lower symmetry was looked for, except any that an order of spins or orbitals brings, so the crystal may be unstable against one.", "The values with spin–orbit coupling rest on a further run, with no atom moved. All the others leave it out. In our tests on ThN and ThTe, the coupling raised the formation energy by 0.01 eV per atom in our DFT code, but by 0.06 and 0.03 in VASP.", "The hull is built from a list of measured and predicted phases of these elements, in the same method. Most of those were relaxed by a learned potential and then loosely by DFT, which in a few left the potential's cell as it was.", "In our tests the cohesive energies of Th to Cm missed by up to 1 eV per atom.", "A label such as Sr1 counts that element's sites, in the structure's order.", "Our list of phases has no other structure of this formula, so none was compared.", "r²SCAN leaves the 4f electron of trivalent Ce at the Fermi level, which can make an insulator a metal. A partly filled 4f shell has several states in r²SCAN, and a calculation can end in one that is up to 0.1 eV per atom above the lowest.", "Thorium has no stable isotope, so this crystal is radioactive."], "caution": "Some of these results are doubtful; see the notes after them.", "structure": {"cell": {"a": 7.502, "b": 12.998, "c": 7.562, "beta": 109.31}, "sites": [["Sr", "2a", 0, 0, 0], ["Sr", "4g", 0, 0.3331, 0], ["Ce", "2d", 0, 0.5, 0.5], ["Th", "4h", 0, 0.1666, 0.5], ["As", "4i", 0.2455, 0, 0.7252], ["As", "8j", 0.24, 0.3351, 0.7255]], "relaxed_in": "r²SCAN+rVV10", "before_relaxation": {"source": "a calculated one from the Alexandria database", "space_group": "C2/m", "cell": {"a": 7.55, "b": 13.074, "c": 7.609, "beta": 109.31}, "sites": [["Sr", "2a", 0, 0, 0], ["Sr", "4g", 0, 0.333, 0], ["Ce", "2d", 0, 0.5, 0.5], ["Th", "4h", 0, 0.1666, 0.5], ["As", "4i", 0.2446, 0, 0.7241], ["As", "8j", 0.2398, 0.3349, 0.7241]]}}, "values": {"formation_energy_eV_per_atom": -1.579, "energy_above_hull_meV_per_atom": 1, "cohesive_energy_eV_per_atom": 5.02, "band_gap_eV": 0.66, "gap_is_direct": false, "least_direct_gap_eV": 0.7, "density_g_per_cm3": 6.28, "volume_Å3_per_atom": 29.0, "magnetic_order": "none", "formation_energy_with_spin_orbit_eV_per_atom": -1.583, "band_gap_with_spin_orbit_eV": 0.58, "least_direct_gap_with_spin_orbit_eV": 0.58, "dimensions_of_bonding": 3, "is_polar": false, "nearest_neighbours_Å": {"Ce–As": 2.95, "Th–As": 2.98, "Sr–As": 3.17}, "neighbours": {"Sr1": "6 As (4 at 3.17 and 2 at 3.20 Å) [SrAs₆ octahedron, angles 85 to 95°]", "Sr2": "6 As (4 at 3.17 and 2 at 3.20 Å) [SrAs₆ octahedron, angles 85 to 94°]", "Ce": "6 As at 2.95 Å [CeAs₆ octahedron, angles 87 to 93°]", "Th": "6 As (2 at 2.98 and 4 at 2.99 Å) [ThAs₆ octahedron, angles 86 to 94°]", "As1": "1 Ce at 2.95 Å, 2 Th at 2.98 Å and 3 Sr (2 at 3.17 and 1 at 3.20 Å)", "As2": "1 Ce at 2.95 Å, 2 Th at 2.99 Å and 3 Sr (2 at 3.17 and 1 at 3.20 Å)"}, "lowest_mixture_of_other_formulas": [{"formula": "SrThAs2", "space_group": "R-3m", "share_of_atoms": 0.667, "formation_energy_eV_per_atom": -1.611, "structure_is_from": "Alexandria"}, {"formula": "SrCeAs2", "space_group": "R-3m", "share_of_atoms": 0.333, "formation_energy_eV_per_atom": -1.516, "structure_is_from": "Alexandria"}], "energy_above_that_mixture_meV_per_atom": 1}, "notes_on_the_results": {"notes": ["With a gap as narrow as this crystal's, r²SCAN+rVV10 can put the wrong valley lowest, as it does in Ge.", "Through its 6 As, each Sr shares edges with 6 Sr, 2 Ce and 4 Th, and corners with 2 Ce and 4 Th. Through its 6 As, Ce shares edges with 6 Sr and 6 Th, and corners with 6 Sr. Through its 6 As, Th shares edges with 6 Sr, 3 Ce and 3 Th, and corners with 6 Sr.", "The formation energy is relative to fcc Sr (ferromagnetic in r²SCAN+rVV10, unlike the real metal; the moments lower that metal by about 8 meV per Sr atom), fcc Ce, fcc Th and grey As.", "No moments survive from a start with parallel spins.", "The band gap is indirect, from Γ to a point near k = (0.63, 0, −0.34). The least direct gap lies at Γ. Here k is in the reciprocal axes of the conventional cell.", "At its size, the gap in r²SCAN+rVV10 is typically 20 to 40% too narrow, by our tests, and can be under half the real one.", "Its Ce comes out tetravalent, with no moment, which is doubtful in a compound without N, O, F or Cl: in our tests Ce was trivalent in all 30 such compounds that had a gap and a measured structure, though most of their formulas ask for that. So the real crystal, if it exists, may have moments on Ce, and then a narrower gap or none, whatever the method's usual error."]}, "run_times": {"relaxation_and_ground_state": ["The learned potential PET-MAD, first guess at the structure, which DFT may not use (12 atoms): 12 s on 4 vCPUs (AMD EPYC).", "Our DFT code, r²SCAN+rVV10 single point, 2 runs (12 atoms): 25 s (3×3×3 k-mesh, spin-polarised) and 27 s (36 k-points) on 4 vCPUs (Intel Xeon).", "Our DFT code, r²SCAN+rVV10 single point, 2 runs (12 atoms): 7 s (5×5×5 k-mesh) and 9 s (192 k-points) on 16 vCPUs (AMD EPYC).", "Our DFT code, r²SCAN+rVV10 relaxation (12 atoms, 63 k-points, 4 steps): 15 s on 16 vCPUs (Intel Xeon).", "Our DFT code, r²SCAN+rVV10 single point with band energies, 2 runs (12 atoms, 4×4×4 k-mesh): 13 s (bands at 15 k-points) and 24 s (bands at 137 k-points) on 16 vCPUs (Intel Xeon).", "Our DFT code, r²SCAN+rVV10+SOC single point with band energies (12 atoms, 36 k-points, bands at 13 k-points): 20 s on 16 vCPUs (Intel Xeon).", "Together these used 28 vCPU-minutes."]}}